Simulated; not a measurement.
{"formula": "Li2CO3", "space_group": "C2/c", "property": "band gap", "method": {"name": "HSE06, without phonons or spin–orbit coupling, but for the values that name the coupling", "program": "dft"}, "notes": ["HSE06's band edges were sought on its k-mesh, at points where the ground state's bands lie at or near their edges, and where its own levels pointed to a narrower gap. So a place that symmetry doesn't fix is usually taken from those bands, and is only rough.", "Coordinates of k are in the reciprocal axes of the conventional cell."], "caution": "The crystal's structure or ground state is in some doubt; see the notes after the results.", "structure": {"cell": {"a": 8.313, "b": 4.971, "c": 6.127, "beta": 114.12}, "sites": [["Li", "8f", 0.1971, 0.0523, 0.3368], ["C", "4e", 0, 0.5659, 0.25], ["O", "4e", 0, 0.8219, 0.25], ["O", "8f", 0.1467, 0.4352, 0.3135]], "relaxed_in": "r²SCAN", "starting_structure": "a measured one from the Crystallography Open Database"}, "values": {"band_gap_eV": 7.2, "gap_type": "indirect", "valence_top_at": "near k = (0, 0.67, 0)", "conduction_bottom_at": "near k = (0.18, 0, −0.06)", "least_direct_gap_eV": 7.34, "least_direct_gap_at": "near k = (0.3, 0, −0.13)", "band_gap_with_spin_orbit_eV": 7.2}, "measured": ["The measured optical gap is about 7.5 eV, between 7.1 and 7.6 eV by the onset's assumed shape, at 295 K, by reflection electron energy loss spectroscopy, taken here to be of the form with space group C2/c (Vos et al., The Journal of Chemical Physics, 2015).", "A measured optical gap includes the effect of vibrations, which usually narrow it, by as much as 1 eV in the widest gaps. The exciton's binding lowers it too, and only some calculations include that. It can lie above a calculated one where the gap is indirect or forbidden, or where it is read from a Tauc plot, which depends on the kind of transition that is assumed."], "ground_state": {"method": "r²SCAN", "program": "dft", "energy_above_hull_meV_per_atom": 0, "band_gap_eV": 5.84, "magnetic_order": "none"}, "notes_on_the_results": {"notes": ["Spin–orbit coupling doesn't change the gap in r²SCAN on this structure, and so is taken not to change HSE06's.", "The remaining notes are on the crystal's structure and ground state.", "Learned potentials relaxed some other structures of this formula and put them higher, and DFT didn't calculate them, so one may still be lower."], "on_the_method": {"known_error": "In our tests on 19 crystals other than halides to which it gave over 6 eV, HSE06 missed the measured gap, mostly an edge of absorption, by 0.65 eV on average, and was usually too narrow."}}, "run_times": {"this_property": ["HSE06 single point with band energies (12 atoms, 48 k-points, bands at 6 k-points): 9 s on 16 vCPUs (AMD EPYC).", "r²SCAN+SOC single point with band energies (12 atoms, 72 k-points, with a search for the band edges over many further k-points): 6 s on 16 vCPUs (AMD EPYC).", "Together these used 4.0 vCPU-minutes.", "Of these, the runs added for a study of the band edges with spin–orbit coupling (methods run: r²SCAN+SOC) used 96 vCPU-seconds.", "A calculation may also rest on runs that weren't added for it."]}}